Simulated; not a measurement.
{"formula": "Al2Si2O7", "space_group": "C2/c", "property": "point defect", "of": {"defect": "interstitial Al"}, "method": {"name": "r²SCAN supercell at one k-point, searched from several starting structures in PBEsol, corrected for its size, and set against HSE06's band edges", "program": "VASP 6.6.1, with our DFT code for the band edges and the permittivity, and pydefect 0.10.1 for the correction", "known_error": "This sort of defect wasn't checked systematically, but donors' levels deeper than 0.1 eV were 0.4 eV from measured ones on average, and anion vacancies' 0.6 eV; formation energies were 0.5 eV off for Schottky and Frenkel pairs, nearly all in halides, and a like calculation of neutral oxygen vacancies was 0.8 eV off."}, "notes": ["Charges from +3 to +1 were calculated, in a supercell of 88 atoms whose images lie 9.5 Å apart. There, at one mean-value k-point, away from Γ, VASP relaxed eight defect structures with PBEsol, and then, with r²SCAN, the best at each charge that the defect held. A relaxation stops, often at its first step in the second functional, once it is predicted to gain under 4 meV more in the first or 8 meV in the second, and that gain is counted. One that runs out of steps may have up to 50 meV left. The size correction (after Kumagai and Oba) uses a static permittivity of 5.7 to 7.1 by axis.", "The remaining notes are on the crystal's structure and ground state.", "The gap in r²SCAN is typically 20 to 30% too narrow, by our tests."], "caution": "Some of these results are doubtful; see the notes after them.", "values": {"host_band_gap_eV": 7.19, "stable_charges": [3, 1], "further_charges_may_be_stable": true, "transition_levels": [{"charges": "+3/+1", "above_valence_band_eV": 5.11, "below_conduction_band_eV": 2.08}], "formation_energy_with_fermi_level_at_valence_band_top_eV": {"+3": null, "+2": null, "+1": 2.41}, "formation_energy_with_fermi_level_in_mid_gap_eV": null, "growth_for_these_energies": {"favours_the_defect": "most", "chemical_potentials_from_elements_at_0_K_eV": {"Al": -1.5}, "in_equilibrium_with": ["the phases into which the crystal would decompose, in its place", "elemental Si", "solid SiO₂ from the Materials Project", "solid Al₂SiO₅ from the Materials Project"]}, "opposite_growth": {"chemical_potentials_from_elements_at_0_K_eV": {"Al": -6.64}, "in_equilibrium_with": ["the phases into which the crystal would decompose, in its place", "O₂ gas at 1000 K and 1 bar", "solid SiO₂ from the Materials Project", "solid Al₂SiO₅ from the Materials Project"], "adds_to_formation_energy_eV": 5.15}}, "structure": {"cell": {"a": 6.91, "b": 7.656, "c": 9.4, "beta": 111.5}, "sites": [["Al", "8f", 0.1753, 0.0743, 0.4782], ["Si", "8f", 0.2386, 0.2533, 0.7953], ["O", "4e", 0, 0.6817, 0.25], ["O", "8f", 0.1078, 0.0901, 0.1055], ["O", "8f", 0.2144, 0.4209, 0.106], ["O", "8f", 0.2192, 0.2685, 0.366]], "relaxed_in": "r²SCAN", "starting_structure": "a calculated one from the Materials Project"}, "ground_state": {"method": "r²SCAN", "program": "our DFT code", "energy_above_hull_meV_per_atom": 8, "magnetic_order": "none"}, "notes_on_the_results": {"notes": ["Aligned by the mean electrostatic potential, HSE06's valence-band top lies 0.89 eV below r²SCAN's, and its conduction-band bottom 0.22 eV above r²SCAN's, whose gap is 6.07 eV with the supercell's settings. Unless it is said below, a deep level stays put while those edges move, so its depth changes by that edge's shift.", "The level (+3/+1) takes more than one electron at once, but a charge between may be stable, so a negative U isn't shown.", "At a charge of +3, it has 6 O at 1.80 to 2.02 Å, and 2 Al atoms have moved 1.3 Å away from it. At a charge of +1, it has 4 O at 1.80 to 2.12 Å, and 2 Al atoms have moved 1.4 to 1.5 Å away from it.", "These energies put the crystal 8 meV per atom above its competing phases of other formulas, which is within the functional's error, so it is taken as level with them, which narrows the chemical potentials' range or fixes them. From its element at 0 K, whatever else that would form, it costs 1.50 eV less.", "No run was made at a negative charge, since the search stops where PBEsol shows no level of the defect's own for more electrons, so such a state isn't ruled out. No search was made for a distortion that traps its electron on the host's atoms, and one so light is taken to stay free.", "Where this defect's charge is +3, +2 or +1, an atom has left its site, or a carrier lies some way off, so the defect has no clear centre. The size correction's point charge is then put at whichever of several places, among the defect's parts, makes the correction largest. One point charge describes so extended a defect only roughly, so those energies and their levels are less sure.", "No charge more negative than +1 was calculated. The defect may rearrange again to take more carriers, so which of those are stable isn't known.", "These numbers aren't settled, and are only for information. With the Fermi level at the valence-band top, the formation energy came out at 9.44 eV at a charge of 0. Counted from the valence-band top, the runs put the level (+1/0) at 7.04 eV.", "O₂ is taken as no richer than at 1000 K and 1 bar, and all else is at 0 K. With the Fermi level near enough to the valence-band top its energy is below zero, so it would form until it had pushed the Fermi level back.", "The size correction reaches 3.0 eV, so the energy at a charge of +3 and +2 is less sure. Each charge's spin was chosen at a k-point that splits degenerate levels, and in PBEsol unless another came close there, so a higher one may be the true one. Only its likeliest places were calculated, so a lower one may have been missed. Only the nearest neighbours are listed, so longer bonds may be left out. HSE06 often makes so wide a gap too narrow, by a few tenths of an eV or, in the widest, by over 2 eV, so levels may lie further from one edge or both than is given, and one just inside the true gap may be missed. The edges' error also passes into the formation energies of charged states, and of those with a shallow or localised carrier.", "At one or more charges, the potentials at the distant atoms, on which the correction for the supercell's size is aligned, disagree among themselves. So that correction is unusually uncertain there, and the values that it's likeliest to spoil aren't given."]}, "run_times": {"this_property": ["Our DFT code, r²SCAN single point (22 atoms, 45 k-points): 8 s on 4 vCPUs (AMD EPYC).", "Our DFT code, HSE06 single point (22 atoms, 30 k-points): 32 s on 16 vCPUs (AMD EPYC).", "Our DFT code, r²SCAN single point with band energies (22 atoms, 108 k-points, bands at 4 k-points): 6 s on 16 vCPUs (AMD EPYC).", "Our DFT code, r²SCAN DFPT Γ-point phonons, permittivity and Born charges with their ground state (22 atoms, 45 k-points, further k-points of its own for the field's response): 4 s on one H100 GPU.", "pydefect, finite-size charge corrections, 13 runs: 2 to 3 s each on 4 vCPUs (AMD EPYC), summing to 28 s.", "Its runs, timed or not, include those on the perfect crystal, and any on an element, but not those behind its hull of competing phases."]}}